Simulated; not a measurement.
{"formula": "Nb2MnNi9", "space_group": "P4/mmm", "property": "Bader charges", "method": {"name": "r²SCAN, with Bader's analysis of the density", "program": "our DFT code", "known_error": "In our tests on over 100 crystals, our DFT code's and VASP's mean charges of an element differed by 0.01 e in the median, and by about 0.3 e at most, in perchlorates, where our DFT code's match a calculation with all the electrons."}, "notes": ["Sites are numbered by element in the order of the structure's list, and are given only where an element's atoms differ by 0.05 e or more.", "A Bader charge is not an oxidation state: in a salt it's usually smaller, and in an alloy it also counts how the atoms share the space.", "Our own script averages the atoms' charges, and gives any maximum of the density on a bond between two like atoms of a non-metal or metalloid to those atoms.", "Electrons between the atoms, as in an electride, count as an atom's unless the density has a maximum there.", "The remaining notes are on the crystal's structure and ground state.", "r²SCAN can give a metal moments that are too large, or that the real one lacks, and can choose the wrong order."], "caution": "The crystal's structure or ground state is in some doubt; see the notes after the results.", "values": {"mean_charges_e": {"Nb": 1.27, "Mn": 0.72, "Ni": -0.36}, "charges_of_unlike_sites_e": {"Ni1": -0.24, "Ni2": -0.4, "Ni3": -0.41, "Ni4": -0.35}, "mean_basin_volumes_Å3": {"Nb": 12.1, "Mn": 10.4, "Ni": 11.9}}, "structure": {"cell": {"a": 3.622, "c": 10.801}, "sites": [["Nb", "2g", 0, 0, 0.3257], ["Mn", "1a", 0, 0, 0], ["Ni", "1c", 0.5, 0.5, 0], ["Ni", "2e", 0, 0.5, 0.5], ["Ni", "2h", 0.5, 0.5, 0.3351], ["Ni", "4i", 0, 0.5, 0.1655]], "relaxed_in": "r²SCAN", "starting_structure": "a calculated one from the Alexandria database"}, "ground_state": {"method": "r²SCAN", "program": "our DFT code", "energy_above_hull_meV_per_atom": 36, "magnetic_order": "antiferromagnetic", "kind_of_order_is_decided_in_this_method": false}, "notes_on_the_results": {"notes": ["The remaining notes are on the crystal's structure and ground state.", "The magnetic order is undecided, since the lowest states are too close to rank with confidence."]}, "run_times": {"this_property": ["Our DFT code, r²SCAN single point with Bader charges (24 atoms, 392 k-points, spin-polarised): 89 s on 16 vCPUs (Intel Xeon)."]}}